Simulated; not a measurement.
{"formula": "MgZrCu", "space_group": "P-62m", "property": "orbital make-up of the electronic states", "method": {"name": "r²SCAN, with Löwdin's projections of the states", "program": "our DFT code", "known_error": "In our tests on 61 crystals, our DFT code and VASP agreed within 0.05 eV on a centre and 1 point on a share nine times in ten, but another choice of orbitals often changes a share by 10 to 60% of itself, and typically moves a centre by 0.1 eV, or by 0.3 for an early metal's d and 0.7 for a metal's p."}, "notes": ["Our DFT code projects the states on free atoms' orbitals, made orthogonal by Löwdin's method, and our own script averages over energy, so counts and shares are approximate.", "A shell's centre is the mean energy of the middle 80% of its filled states, over all its element's atoms, and its marks are the means around their 10% and 90% points. Its count includes its share of the bonds, so a formally empty shell has one too.", "Energies are from the Fermi level, and states are counted down to −12 eV, or −17 for Zr 4d. A shell may have gaps between its marks, so its centre is a mean and needn't be a level. Weight in a distant band can pull a mark far out, and the centre too.", "Densities of states are of both spins, and are converged to about 5%, except beside narrow peaks and in dips. Those at the Fermi level are averaged over about 0.1 eV, so beside a steep edge they take in its tail.", "The rest of the states lies in shells that aren't named, such as most elements' outer s, or in no orbital, as between the atoms. Most metals' empty p shells aren't projected on, so their neighbours' counts and shares take in part of that weight.", "The remaining notes are on the crystal's structure and ground state.", "r²SCAN can give a metal moments that are too large, or that the real one lacks, and can choose the wrong order."], "structure": {"cell": {"a": 7.342, "c": 3.497}, "sites": [["Mg", "3f", 0.2547, 0, 0], ["Zr", "3g", 0.5927, 0, 0.5], ["Cu", "1b", 0, 0, 0.5], ["Cu", "2c", "1/3", "2/3", 0]], "relaxed_in": "r²SCAN", "starting_structure": "a calculated one from the Alexandria database"}, "values": {"filled_shells": {"Zr 4d": {"electrons_per_atom": 3.4, "centre_eV": -1.55, "lower_mark_eV": -3.9, "upper_mark_eV": -0.2}, "Cu 3d": {"electrons_per_atom": 9.7, "centre_eV": -3.36, "lower_mark_eV": -3.8, "upper_mark_eV": -2.8}}, "states_at_the_fermi_level_per_eV_per_atom": 0.78, "mean_states_per_eV_per_atom_in_ranges_from_the_fermi_level": {"−1.5 to 0 eV": 0.71, "−0.3 to 0 eV": 0.92, "0 to 0.3 eV": 0.52, "0 to 1.5 eV": 0.67}, "shares_at_the_fermi_level_percent": {"Zr 4d": 63, "Cu 3d": 5, "the rest": 32}, "states_at_the_fermi_level_per_eV_per_atom_of_its_element": {"Zr 4d": 1.47, "Cu 3d": 0.12}}, "ground_state": {"method": "r²SCAN", "program": "our DFT code", "energy_above_hull_meV_per_atom": 78, "magnetic_order": "ferromagnetic"}, "notes_on_the_results": {"notes": ["Within 1.5 eV of the Fermi level the density of states, per eV and atom and averaged over about 0.1 eV, is highest (1.15) at −0.30 eV. It stays above half of that from −0.97 to +0.08 eV. Within 1.5 eV of the Fermi level it is lowest (0.35) at the lower end of that range."]}, "run_times": {"this_property": ["Our DFT code, r²SCAN single point with density of states (9 atoms, 360 k-points, 2,299-point k-mesh for the density of states, spin-polarised): 87 s on 16 vCPUs (Intel Xeon)."]}}